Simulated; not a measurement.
{"formula": "SrNbSbO6", "space_group": "P-31c", "property": "refractive index and optical absorption", "method": {"name": "r²SCAN by independent particles, moved to HSE06's gap, without excitons, local fields, phonons or spin–orbit coupling", "program": "dft", "known_error": "In our tests on 54 crystals with direct gaps over 1.2 eV, it missed the refractive index measured below the gap by 3% on average, while Abbe numbers were about a quarter too high, and absorption near the edge was often only half the measured."}, "notes": ["If p, d or f levels of Sb form a band edge, spin–orbit coupling mixes them, which can brighten a weak or forbidden transition, though not one that parity forbids, and can shrink the spread between polarisations.", "The onsets share the error of HSE06's gap. In our tests on 35 oxides of early transition metals to which it gave over 4 eV, HSE06's gap was always wider than the measured one, mostly an edge of absorption, by 1.0 eV on average.", "The remaining notes are on the crystal's structure and ground state.", "In a wide-gap oxide of Ti, V, Nb, Ta, Mo or W, the gap in r²SCAN is typically 0 to 15% below the measured edge of absorption, by our tests."], "values": {"refractive_index_at_long_wavelengths": 1.92, "electronic_permittivity": 3.7, "refractive_index_at_589_nm": 1.96, "refractive_index_at_589_nm_by_polarisation": {"across c": 2.01, "along c": 1.88}, "birefringence_at_long_wavelengths": 0.115, "birefringence_at_589_nm": 0.127, "abbe_number": 31, "onset_of_direct_absorption_at_1_per_μm_eV": 4.85, "onset_above_band_gap_eV": 0.42, "onset_of_direct_absorption_at_10_per_μm_eV": 5.21, "direct_absorption_at_589_nm_per_μm": 0, "efficiency_of_an_ideal_solar_cell_0.5_μm_thick_by_direct_absorption_percent": 0.0}, "structure": {"cell": {"a": 5.332, "c": 10.628}, "sites": [["Sr", "2b", 0, 0, 0], ["Nb", "2c", "1/3", "2/3", 0.25], ["Sb", "2d", "2/3", "1/3", 0.25], ["O", "12i", 0.0014, 0.3825, 0.6467]], "relaxed_in": "r²SCAN", "starting_structure": "a calculated one from the Alexandria database"}, "ground_state": {"method": "r²SCAN", "program": "dft", "energy_above_hull_meV_per_atom": 58, "magnetic_order": "none"}, "notes_on_the_results": {"notes": ["Every transition is moved up by 1.07 eV, which makes the least direct gap 4.53 eV, as in HSE06. The band gap in HSE06 is 4.42 eV, and without phonons nothing is absorbed between the two.", "The transition across r²SCAN's least direct gap, at Γ, is forbidden or nearly so: its Kane energy 2|p|²/m is under 0.01 eV. The first transition at that point whose mean Kane energy is 1 eV or more lies 0.77 eV higher.", "Direct absorption that is under 1 per μm, but can still matter in a thick piece, begins at the least direct gap of 4.53 eV.", "Some polarisation reaches 1 per μm at 4.83 eV, and at 5.02 eV all of them do, a spread of 0.19 eV. By axis, it is first reached at 4.83 eV across c and 5.02 eV along c.", "Up to 12 eV, the mean ε₂, smoothed, has peaks of 4.6 at 6.4 eV, 2.3 at 7.9 eV, 4.8 at 9.6 eV and 3.8 at 11.6 eV."]}, "run_times": {"this_property": ["HSE06 single point (18 atoms, 32 k-points): 20 s on 16 vCPUs (AMD EPYC).", "r²SCAN single point with independent-particle optics, 2 runs (18 atoms, 75 k-points): 13 s (1 k-point for the optics, 49 empty bands) and 3.8 min (76 empty bands) on 4 vCPUs (AMD EPYC).", "Together these used 21 vCPU-minutes."]}}